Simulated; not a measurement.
{"formula": "ScGe0.233Ga0.767", "space_group": "Cmcm", "property": "random alloy", "of": {"alloy": "ScGe1-xGax", "x": 0.767}, "method": {"name": "r²SCAN on a special quasirandom cell of 60 atoms, at 0 K and without the entropy of mixing", "program": "The DFT code, and icet 4.0 for the arrangement", "known_error": "We have no test on such alloys, and in our tests on eight alloys of two metals, the mixing energy missed the measured or fitted one by 17 meV per atom on average, and by 48 in Cu–Au."}, "notes": ["The cell's spins were started in the ferromagnetic order that was found for ScGa. No other start was tried, so a lower state may exist, and a real alloy's spins may be disordered. The mixing energy is taken from each end member's own lowest state, which for ScGe has no moments.", "The distances are means over each shared site's 9 nearest atoms.", "The formation energy is relative to hcp Sc (ferromagnetic in r²SCAN, unlike the real metal; the moments lower that metal by about 40 meV per Sc atom), α-Ga and diamond Ge."], "values": {"mixing_energy_meV_per_atom": -11.5, "interaction_parameter_eV_per_shared_site": -0.128, "formation_energy_eV_per_atom": -0.744, "net_spin_moment_μB_per_atom": 0.0, "density_g_per_cm3": 4.86, "volume_Å3_per_atom": 19.7, "volume_above_vegards_law_percent": -0.1, "mean_nearest_neighbour_distances_Å": {"Sc–Ge": 2.89, "Sc–Ga": 2.89, "Ge–Ge": 2.61, "Ge–Ga": 2.55, "Ga–Ga": 2.53}}, "structure": {"cell": {"a": 4.048, "b": 10.134, "c": 3.842}, "sites": [["Sc", "4c", 0, 0.1377, 0.25], [{"Ge": 0.233, "Ga": 0.767}, "4c", 0, 0.418, 0.25]], "relaxed_in": "r²SCAN", "starting_structure": "one between the relaxed ScGe and ScGa, both begun in the structure of ScGe, which is a calculated one from the Materials Project"}, "ground_state": {"method": "r²SCAN", "program": "dft", "energy_above_hull_meV_per_atom": 6}, "notes_on_the_results": {"notes": ["Among measured and predicted phases the hull is of ScGa (Cmcm), Sc11Ga2Ge8 (I4/mmm) and Sc3Ga5 (Pnma), and lies 17 meV per atom below the end members in this structure, from which the mixing energy is taken.", "The mixing energy takes the end members on the cell's own k-points, and would be −11.6 meV per atom with them on their usual meshes. In our tests on small cells of metals, the k-points left errors of up to 4 meV per atom in the mixing energy.", "The cell ended with next to no moment.", "The structure is the supercell's average, in ScGe's symmetry, and the atoms lie up to 0.05 Å from its sites. A learned potential took the relaxation's first steps, and DFT finished it."]}, "run_times": {"this_property": ["r²SCAN single point, 4 runs (4 atoms): from 4 s (400 k-points, light settings) to 10 s (400 k-points, spin-polarised, light settings) on 4 vCPUs, summing to 30 s.", "r²SCAN relaxation (4 atoms, 480 k-points, 5 steps): 6 s on 4 vCPUs (AMD EPYC 9R45).", "r²SCAN relaxation (4 atoms, 2,880 k-points, 5 steps): 9 s on 16 vCPUs (AMD EPYC).", "r²SCAN single point with band energies (4 atoms, 576 k-points, bands at 462 k-points): 25 s on 4 vCPUs (Intel Xeon Platinum 8488C).", "The learned potential PET-MAD, first guess at the structure, which DFT may not use (4 atoms): 9 s on 4 vCPUs (AMD EPYC).", "r²SCAN single point, 8 runs: from 5 s (4 atoms, 400 k-points, light settings) to 20 s (8 atoms, 200 k-points, spin-polarised, light settings) on 4 vCPUs (Intel Xeon), summing to 1.8 min.", "r²SCAN single point, 5 runs: from 11 s (8 atoms, 240 k-points, spin-polarised, light settings) to 30 min (60 atoms, 100 k-points, spin-polarised) on 16 vCPUs, summing to 31 min.", "r²SCAN single point (60 atoms, 100 k-points, spin-polarised): 50 min on 32 vCPUs (Intel Xeon).", "r²SCAN relaxation, 4 runs: from 16 s (4 atoms, 2,646 k-points, spin-polarised, 5 steps) to 11 min (60 atoms, 48 k-points, spin-polarised, 4 steps) on 16 vCPUs, summing to 12 min.", "r²SCAN single point with band energies (4 atoms, 2,646 k-points, bands at 428 k-points, spin-polarised): 24 s on 16 vCPUs (Intel Xeon).", "The learned potential PET-OMat, relaxations of the shaken end members, with the choice of their supercell (60 atoms): 25 s on 4 vCPUs (Intel Xeon).", "icet and the learned potential PET-OMat, search for a special quasirandom structure, and its relaxation to start DFT from (60 atoms): 31 s on 4 vCPUs (Intel Xeon).", "Together these used 39 vCPU-hours.", "Its runs, timed or not, include those on its pure end members."]}}